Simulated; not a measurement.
{"formula": "RbHo2Cu3S5", "space_group": "Cmcm", "property": "band gap under pressure", "method": {"name": "r²SCAN, from cells of slightly less and more volume with the shape and atoms relaxed, at 0 K", "program": "our DFT code", "known_error": "In our tests of r²SCAN on nine mostly stiff crystals without moments, the gap's dE/d ln V was on average 1.0 eV from the measured one and its dE/dP 7 meV per GPa, though a soft crystal's error per GPa can be many times that; none of those tests used our PAW files with 4f in the core."}, "notes": ["With 4f held in the core, the band edges are those of the other electrons, and the real crystal may have a 4f level between them.", "The remaining notes are on the crystal's structure and ground state.", "Ho is calculated as trivalent, with its 4f electrons held in the core, so their moment and levels are left out. Its PAW file is pslibrary's, regenerated with an added f projector that was set by agreement with VASP.", "r²SCAN puts Cu's and Ag's filled d levels too high, so such a compound's gap is typically 0.6 to 1.1 eV too narrow, and can close."], "caution": "Some of these results are doubtful; see the notes after them.", "structure": {"cell": {"a": 3.922, "b": 13.843, "c": 16.447}, "sites": [["Rb", "4c", 0, 0.0653, 0.25], ["Ho", "8f", 0, 0.1928, 0.5932], ["Cu", "4c", 0, 0.3459, 0.25], ["Cu", "8f", 0, 0.4174, 0.5368], ["S", "4c", 0, 0.7624, 0.25], ["S", "8f", 0, 0.167, 0.0688], ["S", "8f", 0, 0.4382, 0.1136]], "relaxed_in": "r²SCAN", "starting_structure": "a measured one from the Crystallography Open Database"}, "values": {"gap_slope_with_pressure_meV_per_GPa": -34.7, "gap_slope_with_log_volume_eV": 2.09, "least_direct_gap_slope_with_log_volume_eV": 0.04, "hydrostatic_bulk_modulus_GPa": 60.3}, "ground_state": {"method": "r²SCAN", "program": "our DFT code", "energy_above_hull_meV_per_atom": 0, "band_gap_eV": 1.71, "magnetic_order_without_4f_moments": "none"}, "notes_on_the_results": {"notes": ["With 2% less and more volume (steps of 0.02 in ln V), and the shape and atoms relaxed, the pressure changes by +1.28 and −1.14 GPa, which is a bulk modulus of 60.3 GPa. Each 1% of volume changes a by 0.28%, b by 0.33% and c by 0.39%.", "The r²SCAN gap changes by −41 meV when squeezed and by +43 meV when stretched, so dE/d ln V is 2.09 eV and dE/dP is −34.7 meV per GPa.", "The least direct gap changes by 0 meV when squeezed and by +1 meV when stretched, so its dE/d ln V is 0.04 eV and its dE/dP is −0.7 meV per GPa.", "A slope of under 1 eV in the volume is within the method's error, so even its sign is unsure."]}, "run_times": {"this_property": ["Our DFT code, r²SCAN relaxation in a fixed cell, 6 runs (22 atoms, 96 k-points): from 26 s (2 steps) to 91 s (5 steps) on 16 vCPUs (Intel Xeon), summing to 6.0 min.", "Our DFT code, r²SCAN single point with band energies, 3 runs (22 atoms, 24 k-points, bands at 32 k-points): 8 to 37 s each on 16 vCPUs, summing to 58 s.", "Together these used 1.9 vCPU-hours."]}}